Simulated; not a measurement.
{"formula": "La4GaPS2", "space_group": "P2/m", "property": "Bader charges", "method": {"name": "r²SCAN+rVV10, with Bader's analysis of the density", "program": "our DFT code", "known_error": "In our tests on over 100 crystals, our DFT code's and VASP's mean charges of an element differed by 0.01 e in the median, and by about 0.3 e at most, in perchlorates, where our DFT code's match a calculation with all the electrons."}, "notes": ["Sites are numbered by element in the order of the structure's list, and are given only where an element's atoms differ by 0.05 e or more.", "A Bader charge is not an oxidation state: in a salt it's usually smaller, and in an alloy it also counts how the atoms share the space.", "Our own script averages the atoms' charges, and gives any maximum of the density on a bond between two like atoms of a non-metal or metalloid to those atoms.", "Electrons between the atoms, as in an electride, count as an atom's unless the density has a maximum there."], "values": {"mean_charges_e": {"La": 1.58, "Ga": -1.6, "P": -1.81, "S": -1.46}, "charges_of_unlike_sites_e": {"La1": 1.63, "La2": 1.53}, "mean_basin_volumes_Å3": {"La": 23.4, "Ga": 34.1, "P": 32.3, "S": 29.5}}, "structure": {"cell": {"a": 7.406, "b": 4.199, "c": 7.441, "beta": 108.97}, "sites": [["La", "2m", 0.2472, 0, 0.7451], ["La", "2n", 0.2551, 0.5, 0.2571], ["Ga", "1a", 0, 0, 0], ["P", "1f", 0, 0.5, 0.5], ["S", "1e", 0.5, 0.5, 0], ["S", "1g", 0.5, 0, 0.5]], "relaxed_in": "r²SCAN+rVV10", "starting_structure": "a calculated one from the Alexandria database"}, "ground_state": {"method": "r²SCAN+rVV10", "program": "our DFT code", "energy_above_hull_meV_per_atom": 84, "magnetic_order": "none"}, "run_times": {"this_property": ["Our DFT code, r²SCAN+rVV10 single point with Bader charges (8 atoms, 384 k-points): 8 s on 16 vCPUs (AMD EPYC)."]}}